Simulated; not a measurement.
{"title": "First ligand exchange, on Si₀.₅Ge₀.₅(100), with OH on each dimer's Si and H on its Ge, on alternate sides of the row: AlMe₃ monomer binds at O–H and loses Me as CH₄", "sort": "first ligand exchange", "process": "Steps of this sort occur in a precursor's half-cycle of atomic layer deposition. These molecules and this surface are one of many combinations that were calculated for comparison, and need not be a working process.", "equation": "O–H* + AlMe₃ → O–AlMe₂* + CH₄", "notation": "A star marks what is bound to the surface. Me is methyl. AlMe₃ arrives as a monomer. Such compounds can form dimers or chains, and the energies leave out what it takes to part those.", "surface": "Si₀.₅Ge₀.₅(100), with OH on each dimer's Si and H on its Ge, on alternate sides of the row", "molecules": ["AlMe₃, trimethylaluminium (TMA)", "CH₄, methane"], "series": [{"series": "on several surfaces: AlMe₃ monomer binds at X–H and loses Me as CH₄", "what_changes": "the surface", "here": "Si₀.₅Ge₀.₅(100), with OH on each dimer's Si and H on its Ge, on alternate sides of the row"}, {"series": "on Si₀.₅Ge₀.₅(100), with OH on each dimer's Si and H on its Ge, on alternate sides of the row: MMe₃ binds at O–H and loses Me as CH₄", "what_changes": "the central atom M", "here": "Al (monomer)"}], "method": {"slab": "The slab was cut from the bulk crystal, with 7 atomic layers and an H-capped back. The lowest 2 layers and their H are held. The best arrangements from annealing with the learned potential PET-MAD-S were at most 0.01 eV lower in DFT. The cell has r²SCAN+rVV10's own lattice constants. The alloy is one random arrangement, with each layer half Ge and every dimer Si–Ge, whereas Ge gathers at a real face. For this record DFT relaxed all but the 32 held atoms of the slab's 84 (Ge₂₈Si₂₈H₂₄O₄), in a periodic cell of 11.07 by 11.07 Å at 90° (1.22 nm²) that is 27.5 Å high.", "dft": "Plane-wave PAW DFT in our DFT code, with a cutoff of 540 eV (around which the plane waves fade out), a 2×2 mesh of k-points shifted from Γ by 0.5 and 0.5 of a step, Gaussian smearing of 0.01 eV and a dipole correction. Each gas is one molecule in a box, at the same cutoff. Structures were converged on r²SCAN+rVV10's own forces, to 0.03 eV/Å unless a doubt says otherwise, by our optimiser, in which a learned potential only chooses the next point. Each energy is then a single point with a search for lower electronic states, magnetic ones included. The values in HSE06-D3(BJ), rev-vdW-DF2, RPBE and ωB97M-V are such single points on r²SCAN+rVV10's structures, and not those methods' own minima or saddles. RPBE has no dispersion term, so can put a state that dispersion binds, as it does a large adsorbed molecule, far too high.", "search": "Paths were searched with the potential PET-MAD (PET-MAD-S 1.6, learned from r²SCAN without spin), with D3(BJ) added. From 2 choices of reacting atoms it relaxed 224 poses with the bonds half made, tried to climb from 32 of them to saddles, and drove the bonds from 20 other starts, and found 48 paths, repeats included. A second learned potential made 157 further searches for saddles and relaxed 200 poses of the adsorbed gas. 7 of the lowest paths were then tried in DFT. The record gives one that runs downhill from the gas if there is one, and otherwise the lowest, preferring those without side reactions. Each saddle has a negative curvature in DFT, and was followed down on both sides. A lower path, or another reaction altogether, may exist. Any barrier between the gas and the path's start wasn't searched for in DFT.", "clusters": "A value “on a cluster” is the slab's in ωB97M-V, plus the named method's less ωB97M-V's on C3H13AlOSi, which is cut from each structure around the reacting atoms, with H on its 3 cut bonds. A gas is its own cluster. Those runs are our DFT code's, all-electron and scalar-relativistic, with the functionals in x2c-TZVPPall with added diffuse functions, and with no counterpoise correction. CCSD(T) is on restricted Hartree–Fock orbitals, with a frozen core and frozen natural orbitals, in x2c-TZVPPall, and MP2 adds the step to x2c-QZVPPall with diffuse functions, without extrapolating. Whatever the cluster leaves out, such as most of a molecule's binding by dispersion, stays the hybrid's. As a test of the cut, the change from r²SCAN+rVV10 to ωB97M-V in the barrier differs by 0.01 eV between cluster and slab, or 1% of that value.", "zero_point_terms": "They are harmonic, from the vibrations of 16 atoms at and around the reacting bonds, with all the others held. Each is for r²SCAN+rVV10's own states, and needn't suit a method whose value is between others.", "warnings": "The optimiser's points go through the program's interface for dynamics, which can warn of a trajectory's energy whenever the search jumps to an unrelated structure. A real change of electronic state at a given structure shows against its single point, and is then listed as a doubt."}, "known_errors": ["This sort of step missed our check against measurements. Against 4 measured apparent activation energies, of silanes with silica's OH and of water with Al–CH₃, with zero-point terms added, r²SCAN+rVV10 was off by 0.27 eV on average (31% of their mean size), and too low in 2. On the same structures the error was 0.26 eV (30%) in HSE06-D3(BJ), 0.28 eV (33%) in rev-vdW-DF2, 0.48 eV (56%) in RPBE. Of 5 differences over 0.3 eV between those cases, r²SCAN+rVV10 had the right sign in 3, and was off by 0.45 eV (55%) on average. One reference was measured in supercritical CO₂, and one is our slope through two measured rates. No barrier of a metal precursor, or on a nitride, was checked. As a rough test of energies, one molecule's ligand exchanges in r²SCAN+rVV10 released this share of a whole cycle's measured heat, which includes the film's condensation: 72% for Al₂O₃.", "In 97 random steps of this kind, searched with one potential, a second search with twice the tries found a path more than 0.1 eV lower, or one with no barrier, in 16, where barriers averaged 0.9 eV. Three slower ones hadn't ended, and neither search can find a mechanism that wasn't among its routes.", "On our structures, mostly of non-metals, VASP's single points repeated 133 of r²SCAN+rVV10's barriers to 0.008 eV on average (1% of their mean size), and 159 reaction energies to 0.012 eV (1%). A finer k-mesh moved such values by under 0.01 eV on average (under 1%), and by 0.17 eV at most.", "Energies are electronic ones, extrapolated to no smearing, with no zero-point, thermal or entropy terms and no spin–orbit coupling. They hold for this slab and coverage, and the slab's size wasn't varied for this case."], "reacting_bonds": {"site_and_mechanism": "at an OH bonded to one Si, with that group's own hydrogen", "bonds_to_form": ["H80–C86", "Al85–O79"], "bonds_to_break": ["O79–H80", "Al85–C86"]}, "outcome": "One saddle was found on the path.", "values": [{"quantity": "barrier", "definition": "The energy of the saddle less that of the path's start.", "eV": {"r²SCAN+rVV10": 0.57, "CCSD(T) on a cluster": 0.78, "HSE06-D3(BJ)": 0.63, "rev-vdW-DF2": 0.55, "RPBE": 0.49, "ωB97M-V": 0.75}, "agreement": "The slab's 4 methods with dispersion span 0.20 eV, or 35% of r²SCAN+rVV10's value.", "zero_point_term_to_add_eV": {"r²SCAN+rVV10": -0.11}}, {"quantity": "saddle's energy from the gas", "definition": "The energy of the saddle less that of the reactants apart. It's negative where the saddle lies below the gas's level.", "eV": {"r²SCAN+rVV10": -0.83, "CCSD(T) on a cluster": -0.67, "HSE06-D3(BJ)": -0.83, "rev-vdW-DF2": -0.68, "RPBE": 0.29, "ωB97M-V": -0.67}, "agreement": "The slab's 4 methods with dispersion agree on the sign, and span 0.16 eV, or 19% of r²SCAN+rVV10's value. RPBE, without dispersion, has the opposite sign to r²SCAN+rVV10.", "zero_point_term_to_add_eV": {"r²SCAN+rVV10": -0.01}}, {"quantity": "reverse barrier", "definition": "The energy of the saddle less that of the path's end.", "eV": {"r²SCAN+rVV10": 1.5, "CCSD(T) on a cluster": 1.68, "HSE06-D3(BJ)": 1.49, "rev-vdW-DF2": 1.5, "RPBE": 1.7, "ωB97M-V": 1.64}, "agreement": "The slab's 4 methods with dispersion span 0.15 eV, or 10% of r²SCAN+rVV10's value.", "zero_point_term_to_add_eV": {"r²SCAN+rVV10": -0.11}}, {"quantity": "adsorption energy", "definition": "The energy of the path's start less that of the reactants apart. It's negative where the gas binds, before it reacts. Only places near the reacting sites were searched.", "eV": {"r²SCAN+rVV10": -1.41, "CCSD(T) on a cluster": -1.45, "HSE06-D3(BJ)": -1.45, "rev-vdW-DF2": -1.23, "RPBE": -0.2, "ωB97M-V": -1.43}, "agreement": "The slab's 4 methods with dispersion agree on the sign, and span 0.22 eV, or 16% of r²SCAN+rVV10's value. RPBE, without dispersion, has the same sign as r²SCAN+rVV10.", "zero_point_term_to_add_eV": {"r²SCAN+rVV10": 0.1}}, {"quantity": "reaction energy", "definition": "The energy of the products apart less that of the reactants apart. It's negative where the step releases energy. The surface after was relaxed from this path's end, and may not be in its lowest form.", "eV": {"r²SCAN+rVV10": -2.17, "CCSD(T) on a cluster": -2.21, "HSE06-D3(BJ)": -2.16, "rev-vdW-DF2": -2.07, "RPBE": -1.48, "ωB97M-V": -2.15}, "agreement": "The slab's 4 methods with dispersion agree on the sign, and span 0.10 eV, or 5% of r²SCAN+rVV10's value. RPBE, without dispersion, has the same sign as r²SCAN+rVV10.", "zero_point_term_to_add_eV": {"r²SCAN+rVV10": 0.07}}, {"quantity": "reaction energy before anything leaves", "definition": "The energy of the path's end less that of the reactants apart.", "eV": {"r²SCAN+rVV10": -2.33, "CCSD(T) on a cluster": -2.35, "HSE06-D3(BJ)": -2.32, "rev-vdW-DF2": -2.18, "RPBE": -1.41, "ωB97M-V": -2.32}, "agreement": "The slab's 4 methods with dispersion agree on the sign, and span 0.15 eV, or 6% of r²SCAN+rVV10's value. RPBE, without dispersion, has the same sign as r²SCAN+rVV10.", "zero_point_term_to_add_eV": {"r²SCAN+rVV10": 0.11}}, {"quantity": "desorption energy of what leaves", "definition": "The energy of the products apart less that of the path's end. It includes the surface's relaxation afterwards, and no barrier to it was searched for.", "eV": {"r²SCAN+rVV10": 0.16, "CCSD(T) on a cluster": 0.15, "HSE06-D3(BJ)": 0.16, "rev-vdW-DF2": 0.11, "RPBE": -0.07, "ωB97M-V": 0.17}, "agreement": "The slab's 4 methods with dispersion agree on the sign, and span 0.06 eV, or 38% of r²SCAN+rVV10's value. RPBE, without dispersion, has the opposite sign to r²SCAN+rVV10.", "zero_point_term_to_add_eV": {"r²SCAN+rVV10": -0.04}}], "rate_constants": {"about": "log₁₀ of rates in s⁻¹ over one saddle at one site, by harmonic transition-state theory. Each takes its method's energies, and r²SCAN+rVV10's quantum vibrations of the atoms that the zero-point terms cover, with those under 50 cm⁻¹ raised to that. The spread is that of the methods with dispersion. It isn't the whole error, since tunnelling, other paths, anharmonic motion and the other atoms' entropy are left out. None is given where a barrier is too low for the theory, or from a molecule that the method binds by under 3kT. They haven't been checked against measurements, and aren't rates of growth or etching.", "tables": [{"of": "From the gas over the saddle. It's for a free site and an ideal gas at 1 Torr, and holds while adsorbed molecules mostly desorb again. None is given where they would mostly fill the site.", "rates": [{"celsius": 400, "log10_per_second": {"r²SCAN+rVV10": null, "CCSD(T) on a cluster": 4.1, "HSE06-D3(BJ)": null, "rev-vdW-DF2": 4.2, "RPBE": -3.1, "ωB97M-V": 4.2}}]}, {"of": "From the path's start over the saddle. The molecule can desorb instead, so this doesn't rank gases by how readily they react.", "rates": [{"celsius": 100, "log10_per_second": {"r²SCAN+rVV10": 6.9, "CCSD(T) on a cluster": 4.1, "HSE06-D3(BJ)": 6.2, "rev-vdW-DF2": 7.2, "RPBE": 8.0, "ωB97M-V": 4.5}, "spread_in_decades": 3.1}, {"celsius": 200, "log10_per_second": {"r²SCAN+rVV10": 8.3, "CCSD(T) on a cluster": 6.1, "HSE06-D3(BJ)": 7.7, "rev-vdW-DF2": 8.5, "RPBE": null, "ωB97M-V": 6.3}, "spread_in_decades": 2.4}, {"celsius": 300, "log10_per_second": {"r²SCAN+rVV10": 9.1, "CCSD(T) on a cluster": 7.3, "HSE06-D3(BJ)": 8.7, "rev-vdW-DF2": 9.3, "RPBE": null, "ωB97M-V": 7.6}, "spread_in_decades": 2.0}, {"celsius": 400, "log10_per_second": {"r²SCAN+rVV10": 9.8, "CCSD(T) on a cluster": 8.2, "HSE06-D3(BJ)": 9.4, "rev-vdW-DF2": 9.9, "RPBE": null, "ωB97M-V": 8.4}, "spread_in_decades": 1.7}]}, {"of": "Backwards from the path's end over the saddle. The molecule can desorb instead, so this doesn't rank gases by how readily they react.", "rates": [{"celsius": 100, "log10_per_second": {"r²SCAN+rVV10": -7.4, "CCSD(T) on a cluster": -10.0, "HSE06-D3(BJ)": -7.3, "rev-vdW-DF2": null, "RPBE": null, "ωB97M-V": -9.4}}, {"celsius": 200, "log10_per_second": {"r²SCAN+rVV10": null, "CCSD(T) on a cluster": null, "HSE06-D3(BJ)": null, "rev-vdW-DF2": null, "RPBE": null, "ωB97M-V": -5.1}}]}]}, "notes": ["A separate search over sites and conformers found no product of this equation alone that lies more than 0.05 eV below this path's."], "states": {"about": "All of these are r²SCAN+rVV10's, unless a key names another method. An atom's number is its place in the cell, and a bonded neighbour is any atom within about 1.3 times the sum of the covalent radii, which at a saddle can be a mere contact. Energies count from the surface before the step, with any arriving gas far away. An imaginary wavenumber is from DFT's curvature along a direction that the optimiser's model gave, so its size is a lower limit. Stiff vibrations are the harmonic ones above 1300 cm⁻¹, of the atoms around the reacting bonds alone. Bader's charges are left out where their basins were doubtful, and on a slab with covalent bonds between like atoms, where their signs can mislead. Löwdin's are on another scale, and are too positive by the electrons that their orbitals miss, as their mean shows. A slab's gap and edges are those of the whole thin slab at its k-points, surface states and underside included, so they aren't the material's own. Those points omit Γ, so they can overstate even the slab's gap, and serve only to compare states. Where a molecule has no bound empty level, its LUMO is a state of its box. The dipole is the whole cell's, and is positive where its positive end is on top.", "in_order": [{"state": "the surface before the step", "is": "a minimum", "lengths_Å": {"O79–H80": 0.96}, "stiff_vibrations_per_cm": [3835], "bonded_neighbours_Å": {"O79": "H80 0.96, Si53 1.66", "H80": "O79 0.96"}, "loewdin_charges_e": {"O79": -0.74, "H80": 0.43, "mean of all atoms": 0.04}, "gap_eV": {"r²SCAN+rVV10": 1.48, "HSE06-D3(BJ)": 1.89}, "band_edges_from_the_vacuum_eV": {"r²SCAN+rVV10": {"highest_filled": -4.72, "lowest_empty": -3.24}, "HSE06-D3(BJ)": {"highest_filled": -4.98, "lowest_empty": -3.09}}, "dipole_e_Å": 0.23}, {"state": "the arriving gas", "is": "a molecule of AlC₃H₉", "lengths_Å": {"Al85–C86": 1.95}, "bonded_neighbours_Å": {"Al85": "C86 1.95, C90 1.95, C94 1.95", "C86": "H89 1.09, H88 1.09, H87 1.10, Al85 1.95"}, "loewdin_charges_e": {"Al85": 1.21, "C86": -0.89, "mean of all atoms": 0.03}, "homo_lumo_gap_eV": {"r²SCAN+rVV10": 5.74, "HSE06-D3(BJ)": 6.39}}, {"state": "the path's start", "is": "a minimum", "energy_eV": -1.41, "lengths_Å": {"H80–C86": 2.71, "Al85–O79": 1.95, "O79–H80": 0.97, "Al85–C86": 1.97}, "bonded_neighbours_Å": {"O79": "H80 0.97, Si53 1.73, Al85 1.95", "H80": "O79 0.97", "Al85": "O79 1.95, C86 1.97, C90 1.98, C94 1.98", "C86": "H88 1.09, H87 1.10, H89 1.10, Al85 1.97"}, "loewdin_charges_e": {"O79": -0.68, "H80": 0.44, "Al85": 1.13, "C86": -0.89, "mean of all atoms": 0.03}, "gap_eV": {"r²SCAN+rVV10": 1.5, "HSE06-D3(BJ)": 1.92}, "dipole_e_Å": -0.13}, {"state": "the saddle", "is": "a saddle", "energy_eV": -0.83, "lengths_Å": {"H80–C86": 1.54, "Al85–O79": 1.86, "O79–H80": 1.14, "Al85–C86": 2.09}, "angles_deg": {"O79–H80–C86": 150, "Al85–C86–H80": 58, "H80–O79–Al85": 70, "C86–Al85–O79": 82}, "imaginary_wavenumber_per_cm": 1081, "bonded_neighbours_Å": {"O79": "H80 1.14, Si53 1.67, Al85 1.86", "H80": "O79 1.14, Al85 1.82", "Al85": "H80 1.82, O79 1.86, C90 1.96, C94 1.96, C86 2.09", "C86": "H89 1.09, H87 1.09, H88 1.10, Al85 2.09"}, "loewdin_charges_e": {"O79": -0.76, "H80": 0.37, "Al85": 1.22, "C86": -0.87, "mean of all atoms": 0.03}, "gap_eV": {"r²SCAN+rVV10": 1.5, "HSE06-D3(BJ)": 1.91}, "dipole_e_Å": 0.25}, {"state": "the path's end", "is": "a minimum", "energy_eV": -2.33, "lengths_Å": {"H80–C86": 1.09, "Al85–O79": 1.71, "O79–H80": 2.53, "Al85–C86": 3.02}, "bonded_neighbours_Å": {"O79": "Si53 1.62, Al85 1.71", "H80": "C86 1.09", "Al85": "O79 1.71, C90 1.94, C94 1.95", "C86": "H89 1.09, H87 1.09, H80 1.09, H88 1.09"}, "loewdin_charges_e": {"O79": -0.83, "H80": 0.21, "Al85": 1.25, "C86": -0.63, "mean of all atoms": 0.03}, "gap_eV": {"r²SCAN+rVV10": 1.48, "HSE06-D3(BJ)": 1.89}, "dipole_e_Å": 0.44}, {"state": "the surface after the step", "is": "a minimum", "lengths_Å": {"Al85–O79": 1.71}, "bonded_neighbours_Å": {"O79": "Si53 1.62, Al85 1.71", "Al85": "O79 1.71, C90 1.94, C94 1.95"}, "loewdin_charges_e": {"O79": -0.82, "Al85": 1.27, "mean of all atoms": 0.03}, "gap_eV": {"r²SCAN+rVV10": 1.48, "HSE06-D3(BJ)": 1.89}, "band_edges_from_the_vacuum_eV": {"r²SCAN+rVV10": {"highest_filled": -4.59, "lowest_empty": -3.11}, "HSE06-D3(BJ)": {"highest_filled": -4.84, "lowest_empty": -2.95}}, "dipole_e_Å": 0.3}, {"state": "the leaving gas", "is": "a molecule of CH₄", "lengths_Å": {"H80–C86": 1.09}, "bonded_neighbours_Å": {"H80": "C86 1.09", "C86": "H87 1.09, H80 1.09, H89 1.09, H88 1.09"}, "loewdin_charges_e": {"H80": 0.21, "C86": -0.65, "mean of all atoms": 0.04}, "homo_lumo_gap_eV": {"r²SCAN+rVV10": 9.73, "HSE06-D3(BJ)": 10.18}}]}, "structures": {"about": "Positions in Å of the reacting groups and the atoms that hold them, with the vacuum along +z. The slab is periodic in its plane, so two bonded atoms may be printed a cell apart. The minima and saddles are r²SCAN+rVV10's.", "the path's start": "Si53 10.47 6.12 15.08; O79 10.71 5.84 16.77; H80 10.13 6.39 17.32; Al85 11.85 4.78 17.96; C86 11.18 5.49 19.66; H87 11.34 6.57 19.77; H88 11.68 5.03 20.52; H89 10.10 5.31 19.81; C90 11.33 2.93 17.49; H91 12.02 2.23 17.97; H92 11.39 2.77 16.40; H93 10.31 2.69 17.82; C94 13.69 5.30 17.42; H95 13.92 6.33 17.73; H96 14.39 4.62 17.92; H97 13.84 5.21 16.34", "the saddle": "Si53 10.49 6.09 15.10; O79 10.84 5.65 16.67; H80 10.61 6.01 17.73; Al85 11.91 4.74 17.89; C86 10.85 5.92 19.25; H87 11.06 6.98 19.39; H88 11.42 5.42 20.05; H89 9.80 5.74 19.51; C90 11.39 2.85 17.86; H91 12.14 2.18 18.28; H92 11.28 2.62 16.79; H93 10.42 2.65 18.33; C94 13.78 5.29 17.69; H95 13.96 6.32 18.02; H96 14.48 4.63 18.20; H97 14.00 5.25 16.61", "the path's end": "Si53 10.52 6.03 15.16; O79 10.88 5.52 16.66; H80 10.72 6.44 19.01; Al85 11.99 4.70 17.67; C86 11.21 6.48 19.98; H87 11.64 7.47 20.11; H88 12.01 5.74 20.06; H89 10.48 6.27 20.75; C90 11.35 3.08 18.52; H91 12.15 2.49 18.97; H92 10.83 2.46 17.79; H93 10.63 3.30 19.31; C94 13.81 5.41 17.62; H95 13.87 6.42 18.03; H96 14.52 4.77 18.14; H97 14.09 5.46 16.56"}, "run_times": ["search for the step's paths with the learned potential PET-MAD and D3(BJ) (97 atoms): 1,986 s on 16 vCPUs (Intel Xeon).", "first guesses at the step's saddles with the learned potential PET-MAD and D3(BJ) (97 atoms): 340 s on 16 vCPUs (AMD EPYC).", "searches for saddles and their ends with a learned potential, and not DFT, 3 runs (97 atoms): 24 to 179 s each on one shared H100.", "turning groups about their bonds, with no energies: 2 s on 4 vCPUs (AMD EPYC).", "relaxations with a learned potential, and not DFT, 2 runs (92 to 97 atoms): 50 s each on one shared H100.", "checks of the proposed structures with the learned potential PET-MAD and D3(BJ), 2 runs (97 atoms): 33 to 214 s each on 8 vCPUs (AMD EPYC, Intel Xeon).", "r²SCAN+rVV10 relaxation in our DFT code, with the learned potential PET-MAD choosing the steps, 10 runs (84 to 97 atoms): 67 to 266 s each on 16 vCPUs (AMD EPYC, Intel Xeon).", "r²SCAN+rVV10 single point in our DFT code, with a search for lower electronic states, 13 runs (84 to 97 atoms): 121 to 376 s each on 16 vCPUs (AMD EPYC, Intel Xeon, Intel Xeon 6975P-C).", "r²SCAN+rVV10 relaxation of a molecule in our DFT code, with the learned potential PET-MAD choosing the steps, 3 runs (5 to 13 atoms): 15 to 74 s each on 8 vCPUs (AMD EPYC, Intel Xeon).", "r²SCAN+rVV10 single point of a molecule in our DFT code, with a search for lower electronic states, 3 runs (5 to 13 atoms): 15 to 34 s each on 8 vCPUs (AMD EPYC, AMD EPYC 9755).", "r²SCAN+rVV10 search for saddles and their ends in our DFT code, with the learned potential PET-MAD choosing the steps (97 atoms): 2,089 s on 16 vCPUs (Intel Xeon).", "search for the lowest product with the learned potential PET-MAD and D3(BJ) (97 atoms): 499 s on 16 vCPUs (AMD EPYC).", "rev-vdW-DF2 single point of a molecule in our DFT code, with a search for lower electronic states, 2 runs (5 to 13 atoms): 15 to 18 s each on 8 vCPUs (AMD EPYC, AMD EPYC 9755).", "RPBE single point of a molecule in our DFT code, with a search for lower electronic states, 2 runs (5 to 13 atoms): 9 to 10 s each on 8 vCPUs (AMD EPYC, AMD EPYC 9755).", "HSE06-D3(BJ) single point of a molecule in our DFT code, with a search for lower electronic states, 2 runs (5 to 13 atoms): 11 to 23 s each on 8 vCPUs (AMD EPYC, AMD EPYC 9755).", "ωB97M-V single point of a molecule in our DFT code, with a search for lower electronic states, 2 runs (5 to 13 atoms): 36 to 65 s each on 8 vCPUs (AMD EPYC).", "rev-vdW-DF2 single point in our DFT code, with a search for lower electronic states (84 atoms): 106 s on 16 vCPUs (AMD EPYC).", "RPBE single point in our DFT code, with a search for lower electronic states (84 atoms): 85 s on 16 vCPUs (Intel Xeon).", "HSE06-D3(BJ) single point in our DFT code, with a search for lower electronic states (84 atoms): 22 s on one H200.", "ωB97M-V single point in our DFT code, with a search for lower electronic states (84 atoms): 54 s on one H200.", "rev-vdW-DF2 single points on 4 structures in our DFT code, with a search for lower electronic states (97 atoms): 1,108 s on 16 vCPUs (Intel Xeon).", "RPBE single points on 4 structures in our DFT code, with a search for lower electronic states (97 atoms): 330 s on 16 vCPUs (AMD EPYC).", "HSE06-D3(BJ) single points on 4 structures in our DFT code, with a search for lower electronic states (97 atoms): 97 s on one H100.", "ωB97M-V single points on 4 structures in our DFT code, with a search for lower electronic states (97 atoms): 269 s on one H100.", "r²SCAN+rVV10 force constants by finite differences in our DFT code, 5 runs (84 to 97 atoms): 318 to 2,626 s each on 16 vCPUs (AMD EPYC, AMD EPYC 9755, Intel Xeon).", "r²SCAN+rVV10 force constants by finite differences in our DFT code, 2 runs (5 to 13 atoms): 150 to 294 s each on 8 vCPUs (AMD EPYC, AMD EPYC 9755).", "single points of a molecule or a capped cluster in HSE06-D3(BJ), ωB97M-V, r²SCAN+rVV10, in a triple-zeta basis, in our DFT code, 7 runs (5 to 19 atoms): 6 to 12 s each on 8 vCPUs (AMD EPYC, Intel Xeon).", "CCSD(T) of a molecule or a capped cluster in a triple-zeta basis, with MP2 in a quadruple-zeta one, in our DFT code, 4 runs (5 to 14 atoms): 4 to 60 s each on 8 vCPUs (AMD EPYC, Intel Xeon).", "CCSD(T) of a molecule or a capped cluster in a triple-zeta basis, with MP2 in a quadruple-zeta one, in our DFT code, 3 runs (19 atoms): 40 to 62 s each on 16 vCPUs (AMD EPYC, Intel Xeon)."]}